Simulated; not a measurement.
{"formula": "Na2Nb3Cl9", "space_group": "C2/m", "property": "orbital make-up of the electronic states", "method": {"name": "r²SCAN, with Löwdin's projections of the states", "program": "our DFT code", "known_error": "In our tests on 61 crystals, our DFT code and VASP agreed within 0.05 eV on a centre and 1 point on a share nine times in ten, but another choice of orbitals often changes a share by 10 to 60% of itself, and typically moves a centre by 0.1 eV, or by 0.3 for an early metal's d and 0.7 for a metal's p."}, "notes": ["Our DFT code projects the states on free atoms' orbitals, made orthogonal by Löwdin's method, and our own script averages over energy, so counts and shares are approximate.", "A shell's centre is the mean energy of the middle 80% of its filled states, over all its element's atoms, and its marks are the means around their 10% and 90% points. Its count includes its share of the bonds, so a formally empty shell has one too.", "Energies are from the valence-band top, and states are counted down to −17 eV. A shell may have gaps between its marks, so its centre is a mean and needn't be a level. Weight in a distant band can pull a mark far out, and the centre too.", "The shares of the highest filled and the lowest empty state are means over any states that are degenerate with them. Those within 0.3 eV can differ, since a flatter band nearby can outweigh that state.", "The rest of the states lies in shells that aren't named, such as most elements' outer s, or in no orbital, as between the atoms. Most metals' empty p shells aren't projected on, so their neighbours' counts and shares take in part of that weight.", "The remaining notes are on the crystal's structure and ground state.", "The gap of a halide in r²SCAN is typically 25 to 35% too narrow, by our tests."], "structure": {"cell": {"a": 9.523, "b": 16.133, "c": 9.364, "beta": 113.38}, "sites": [["Na", "8j", 0.1158, 0.1608, 0.35], ["Nb", "4i", 0.3639, 0, 0.1266], ["Nb", "8j", 0.1361, 0.4101, 0.1442], ["Cl", "4g", 0, 0.287, 0], ["Cl", "4i", 0.1748, 0, 0.6606], ["Cl", "4i", 0.193, 0, 0.2867], ["Cl", "8j", 0.0032, 0.394, 0.3192], ["Cl", "8j", 0.1793, 0.1074, 0.9779], ["Cl", "8j", 0.1887, 0.2049, 0.6643]], "relaxed_in": "r²SCAN", "starting_structure": "a calculated one from the Materials Cloud three-dimensional crystals database, as copied in the data set Massive Atomic Diversity"}, "values": {"filled_shells": {"Nb 4d": {"electrons_per_atom": 3.8, "centre_eV": -3.14, "lower_mark_eV": -7.2, "upper_mark_eV": -0.9}, "Cl 3p": {"electrons_per_atom": 5.4, "centre_eV": -4.34, "lower_mark_eV": -6.0, "upper_mark_eV": -2.8}}, "shares_within_0.3_eV_of_the_valence_band_top_percent": {"Nb 4d": 61, "Cl 3p": 33, "the rest": 6}, "shares_within_0.3_eV_of_the_conduction_band_bottom_percent": {"Nb 4d": 81, "Cl 3p": 15, "the rest": 4}, "shares_of_the_highest_filled_state_percent": {"Nb 4d": 61, "Cl 3p": 34, "the rest": 5}, "shares_of_the_lowest_empty_state_percent": {"Nb 4d": 76, "Cl 3p": 18, "the rest": 6}}, "ground_state": {"method": "r²SCAN", "program": "our DFT code", "energy_above_hull_meV_per_atom": 4, "magnetic_order": "none"}, "run_times": {"this_property": ["Our DFT code, r²SCAN single point with density of states (28 atoms, 48 k-points, 448-point k-mesh for the density of states): 80 s on 16 vCPUs (AMD EPYC)."]}}